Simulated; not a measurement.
{"formula": "Mg30NiAlO32", "space_group": "P4/mmm", "property": "magnetic ground state among collinear orders", "method": {"name": "r²SCAN+U (U = 2.4 eV on Ni)", "program": "dft", "known_error": "On oxides and halides with a U in our tests, it told rightly whether a magnet has a net moment or is an antiferromagnet in 158 of 184, missed measured ordered moments by 0.3 μB on average, and gave an order to 10 of 11 that really have none. Its competing phases and elements may have used any of our builds. Put on one zero, their energies agreed within 0.13 meV per atom in nine of ten, but about one magnetic run in fifty ended in another state."}, "notes": ["The moments are spins alone, and a site's is that within a sphere whose radius is about 0.4 of its atom's shortest bond.", "In our tests on oxides, the gap in r²SCAN with a U missed measured ones by 0.5 eV on average, and was about as often too wide as too narrow."], "caution": "Some of these results are doubtful; see the notes after them.", "values": {"magnetic_order": "ferromagnetic", "kind_of_order_is_decided_in_this_method": false, "net_moment_μB_per_formula_unit": 1.0, "magnetisation_T": 0.02, "site_moments_μB": {"Ni": 0.94}}, "structure": {"cell": {"a": 8.374, "c": 8.466}, "sites": [["Mg", "1a", 0, 0, 0], ["Mg", "1b", 0, 0, 0.5], ["Mg", "2e", 0, 0.5, 0.5], ["Mg", "2f", 0, 0.5, 0], ["Mg", "4j", 0.252, 0.252, 0], ["Mg", "4k", 0.2499, 0.2499, 0.5], ["Mg", "8s", 0.2505, 0, 0.249], ["Mg", "8t", 0.2528, 0.5, 0.2472], ["Ni", "1c", 0.5, 0.5, 0], ["Al", "1d", 0.5, 0.5, 0.5], ["O", "2g", 0, 0, 0.251], ["O", "2h", 0.5, 0.5, 0.2852], ["O", "4i", 0, 0.5, 0.2528], ["O", "4l", 0.2496, 0, 0], ["O", "4m", 0.2513, 0, 0.5], ["O", "4n", 0.2443, 0.5, 0], ["O", "4o", 0.2591, 0.5, 0.5], ["O", "8r", 0.2506, 0.2506, 0.2503]], "relaxed_in": "r²SCAN+U (U = 2.4 eV on Ni)", "starting_structure": "a calculated one from the Materials Project"}, "ground_state": {"method": "r²SCAN+U", "program": "dft", "energy_above_hull_meV_per_atom": 33}, "notes_on_the_results": {"notes": ["The lowest calculated mixture of competing phases rests on the fitted energy of Ni, with which that metal's compounds are usually off by 0.1 eV for each of its atoms, and seldom by over 0.3. Alloys and other metal-rich compounds of Ni are left out in r²SCAN+U, and one of them might lower the mixture.", "The magnetic order is undecided, since the lowest states are too close to rank with confidence. One of them has opposed spins and no net moment, and the values are for another. The spins lie 8.4 Å or more apart and hardly couple, so they would be paramagnetic at all but the lowest temperatures.", "This is the lowest state found from 11 collinear starts. With the full k-points, and relaxed only where that promised a gain, the best other state, in which the share of Ni–Ni pairs that are opposed is all at 8.37 Å and all at 8.47 Å, lies within 0.1 meV per Ni of it.", "The electrons with a U may settle in several states, and this is the lowest that a search found in this cell."]}}